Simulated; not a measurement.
{"formula": "RhPd2Pt2", "space_group": "R-3m", "property": "magnetic ground state among collinear orders", "method": {"name": "r²SCAN", "program": "dft", "known_error": "On metals with no moment on V to Ni or in an f shell in our tests, it told rightly whether a magnet has a net moment or is an antiferromagnet in 4 of 7, gave moments to 7 of 18 that have no magnetic order, and made weak magnets' moments several times too large. Its competing phases and elements may have used any of our builds. Put on one zero, their energies agreed within 0.13 meV per atom in nine of ten, but about one magnetic run in fifty ended in another state."}, "notes": ["The moments are spins alone, and a site's is that within a sphere whose radius is about 0.4 of its atom's shortest bond.", "The values with spin–orbit coupling rest on a further run, with no atom moved and the spins started along c. All the others leave it out.", "The magnetic orders were compared without spin–orbit coupling, which is strong on Rh, and can change which is lowest.", "r²SCAN can give a metal moments that are too large, or that the real one lacks, and can choose the wrong order."], "caution": "Some of these results are doubtful; see the notes after them.", "structure": {"cell": {"a": 2.754, "c": 34.138}, "sites": [["Rh", "3a", 0, 0, 0], ["Pd", "6c", 0, 0, 0.1334], ["Pt", "6c", 0, 0, 0.3987]], "relaxed_in": "r²SCAN", "starting_structure": "a calculated one from the Alexandria database"}, "values": {"magnetic_order": "ferromagnetic", "kind_of_order_is_decided_in_this_method": true, "net_moment_μB_per_formula_unit": 2.64, "magnetisation_T": 0.41, "site_moments_μB": {"Rh": 1.18, "Pd": 0.34, "Pt": 0.43}, "spin_polarisation_at_fermi_level_percent": -2, "with_spin_orbit": {"sizes_of_spin_moments_μB": {"Rh": 0.98, "Pd": 0.27, "Pt": 0.34}, "net_spin_moment_μB_per_formula_unit": 2.13}, "without_it_on_the_same_k_points": {"sizes_of_spin_moments_μB": {"Rh": 1.2, "Pd": 0.34, "Pt": 0.43}, "net_spin_moment_μB_per_formula_unit": 2.66}, "list_of_orders": [{"order": "parallel spins", "energy_meV_per_magnetic_atom": 0}, {"order": "spins opposed in none of the Rh–Rh pairs at 2.75 Å and all of the Pt–Pt pairs at 6.92 Å", "energy_meV_per_magnetic_atom": 14.4}, {"order": "spins opposed in 1/3 of the Rh–Rh pairs at 2.75 Å (0.6 μB on Rh and 0.1 μB on Pt)", "energy_meV_per_magnetic_atom": 59}]}, "ground_state": {"method": "r²SCAN", "program": "dft", "energy_above_hull_meV_per_atom": 29}, "notes_on_the_results": {"notes": ["By their coarse meshes of k-points, the list's energies can be several meV off.", "The polarisation is averaged over about 0.1 eV, and is negative since it favours the minority spin.", "This is the lowest state found from 12 collinear starts. The list's distances and energies, per Rh, are from rougher runs with fewer k-points, on the structure relaxed from parallel spins. With the two compared states relaxed and with the full k-points, the best other state lies 7.8 meV per Rh higher. The list leaves out the state without moments, which lies at +71."]}}